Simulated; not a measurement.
{"formula": "Zn2Ni3O8", "space_group": "C2/m", "property": "band gap under pressure", "method": {"name": "r²SCAN+U (U = 2.4 eV on Ni), from cells of slightly less and more volume with the shape and atoms relaxed, at 0 K", "program": "dft", "known_error": "In our tests of r²SCAN on nine mostly stiff crystals without moments, the gap's dE/d ln V was on average 1.0 eV from the measured one and its dE/dP 7 meV per GPa, though a soft crystal's error per GPa can be many times that."}, "notes": ["The remaining notes are on the crystal's structure and ground state.", "In a compound of low-spin Fe, Co or Ni without moments, the gap in r²SCAN+U can be too wide as well as too narrow."], "caution": "The crystal's structure or ground state is in some doubt; see the notes after the results.", "structure": {"cell": {"a": 9.675, "b": 5.577, "c": 4.802, "beta": 103.52}, "sites": [["Zn", "4i", 0.2908, 0, 0.8847], ["Ni", "2a", 0, 0, 0], ["Ni", "4h", 0, 0.2516, 0.5], ["O", "4i", 0.1011, 0, 0.3791], ["O", "4i", 0.392, 0, 0.5816], ["O", "8j", 0.1132, 0.2262, 0.8712]], "relaxed_in": "r²SCAN+U (U = 2.4 eV on Ni)", "starting_structure": "a calculated one from the Alexandria database"}, "values": {"gap_slope_with_pressure_meV_per_GPa": 7.6, "gap_slope_with_log_volume_eV": -1.28, "least_direct_gap_slope_with_log_volume_eV": -1.1, "hydrostatic_bulk_modulus_GPa": 170}, "ground_state": {"method": "r²SCAN+U", "program": "dft", "energy_above_hull_meV_per_atom": 81, "band_gap_eV": 1.06, "magnetic_order": "none"}, "notes_on_the_results": {"notes": ["With 2% less and more volume (steps of 0.02 in ln V), and the shape and atoms relaxed, the pressure changes by +3.55 and −3.25 GPa, which is a bulk modulus of 170 GPa. Each 1% of volume changes a by 0.35%, b by 0.30% and c by 0.29%, and the angles too.", "The r²SCAN+U gap changes by +25 meV when squeezed and by −26 meV when stretched, so dE/d ln V is −1.28 eV and dE/dP is 7.6 meV per GPa.", "The least direct gap changes by +22 meV when squeezed and by −22 meV when stretched, so its dE/d ln V is −1.10 eV and its dE/dP is 6.5 meV per GPa.", "The remaining notes are on the crystal's structure and ground state.", "Learned potentials relaxed some other structures of this formula and put them higher, and DFT didn't calculate them, so one may still be lower."]}, "run_times": {"this_property": ["r²SCAN+U relaxation in a fixed cell, 7 runs (13 atoms, 320 k-points): from 10 s (2 steps) to 44 s (5 steps) on 16 vCPUs (AMD EPYC), summing to 2.3 min.", "r²SCAN+U single point with band energies, 3 runs (13 atoms, 320 k-points): from 8 s (bands at 81 k-points) to 11 s (bands at 67 k-points) on 16 vCPUs (AMD EPYC), summing to 29 s.", "Together these used 45 vCPU-minutes."]}}